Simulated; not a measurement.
{"formula": "Sr2Ir2Al", "space_group": "Immm", "property": "Bader charges", "method": {"name": "r²SCAN, with Bader's analysis of the density", "program": "our DFT code", "known_error": "In our tests on over 100 crystals, our DFT code's and VASP's mean charges of an element differed by 0.01 e in the median, and by about 0.3 e at most, in perchlorates, where our DFT code's match a calculation with all the electrons."}, "notes": ["A Bader charge is not an oxidation state: in a salt it's usually smaller, and in an alloy it also counts how the atoms share the space.", "Our own script averages the atoms' charges, and gives any maximum of the density on a bond between two like atoms of a non-metal or metalloid to those atoms.", "Electrons between the atoms, as in an electride, count as an atom's unless the density has a maximum there.", "The values leave out spin–orbit coupling."], "structure": {"cell": {"a": 4.058, "b": 5.759, "c": 9.727}, "sites": [["Sr", "4i", 0, 0, 0.2985], ["Ir", "4g", 0, 0.2703, 0], ["Al", "2b", 0, 0.5, 0.5]], "relaxed_in": "r²SCAN", "starting_structure": "a calculated one from the Alexandria database"}, "values": {"mean_charges_e": {"Sr": 1.29, "Ir": -2.04, "Al": 1.51}, "mean_basin_volumes_Å3": {"Sr": 18.9, "Ir": 32.2, "Al": 11.5}}, "ground_state": {"method": "r²SCAN", "program": "our DFT code", "energy_above_hull_meV_per_atom": 57, "magnetic_order": "none"}, "notes_on_the_results": {"notes": ["The remaining notes are on the crystal's structure and ground state.", "Spin–orbit coupling takes the ground state's density of states at the Fermi level from 0.37 to 0.47 per eV per atom."]}, "run_times": {"this_property": ["Our DFT code, r²SCAN single point with Bader charges (5 atoms, 800 k-points): 28 s on 4 vCPUs (Intel Xeon)."]}}